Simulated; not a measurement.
{"property": "hyperfine couplings of a paramagnetic defect, as ESR and ENDOR would see them", "host": "4H-SiC", "formula": "SiC", "defect": "an interstitial Rh", "symbol": "Rh_i", "charge": 2, "spin_S": "1/2", "method": "Every coupling is calculated by DFT, and not measured, in the plane-wave PAW program VASP 6.6.1 (a patched build), with the tensors as in Szász, Hornos, Marsman and Gali (Phys. Rev. B 88, 075202). Each is under its method's name: the screened hybrid HSE06; DD-PBE0, an unscreened hybrid with a share of 1/ε∞ = 0.151 of exact exchange (with ε∞ from r²SCAN in our DFT code); the meta-GGA r²SCAN; or the GGA PBEsol. With less exact exchange a trapped carrier tends to spread further. The cell has 160 sites, on r²SCAN's lattice from our DFT code, with the Γ point alone, a cutoff of 400 eV and the PAW files C, Rh_sv_GW and Si_GW. The starting structure and the spin came from an earlier search over sites, shapes and spins, in r²SCAN and HSE06 in our DFT code. HSE06 relaxed it at that spin, aiming at forces under 0.05 eV/Å. Each method was then made self-consistent at that one structure and spin, from HSE06's orbitals. To show the one k-point's error, which is probably smaller in the hybrids, PBEsol was also run on a 2×2×2 Monkhorst–Pack mesh. The contact term includes VASP's perturbative term for the core's polarisation at C and Rh, which VASP finds with a GGA's potential in every method. It leaves out the frozen core's polarisation at Si. The calculation is scalar-relativistic, with no spin–orbit coupling, and so has no g shift and no orbital term. It has no vibrations either. Nuclear spins, moments and abundances are from EasySpin's table, after Stone (IAEA INDC(NDS)-0658 and 0650).", "lab_check": "For transition-metal guests' own nuclei, the method missed its check against 28 measured couplings: HSE06's median error in a coupling's size was 39%, with 8 within 30%. DD-PBE0's was 39%, r²SCAN's 51% and PBEsol's 48%. Even the 16 d³ and d⁵ ions of V to Fe, which have little orbital moment, were all too small in size in HSE06, by 30 to 57%. The 5 d⁷ and d⁸ ions of Co, Ni and Cu, whose orbital term is left out, were all too large, by 15 to 216%. For nuclei other than transition-metal guests' own, the method passed its check against 73 measured couplings of 45 centres: HSE06's median error in a coupling's size was 7%, with 65 within 30%. DD-PBE0's was 7%, r²SCAN's 10% and PBEsol's 19%. HSE06's median error in 16 measured quadrupole couplings' sizes was 8%, and 58 of 71 centres had the point group of their source's model. Signs weren't checked, and many of the measured values were read from abstracts or from others' tables. Another 8 measured centres have no finished calculation.", "known_error": "In tests in HSE06 on a few centres, the largest coupling of the atom with the most spin changed by up to 7% in a cell twice as large (5 centres, in SiC, AlN, Si₃N₄ and HfO₂), by up to 3% with a higher cutoff and finer grids (9 centres), and by under 1% when relaxed further (10). In the first two of those tests, weaker couplings changed by up to 11% and 6%. All of those were at the Γ point. For five more centres in smaller cells of InGaZnO₄, In₂O₃ and ZnO, three of them at a mean-value point, the higher cutoff and finer grids changed none by over 4%. In narrower gaps the spin reaches further, and the errors are larger: for Se⁺ in Si, in PBEsol, 512 sites on a mesh changed the nearest Si's coupling by about 20%, and a weaker one by over a factor of two. Each PAW file was tested on a few small radicals or free ions, against all-electron X2C in PySCF in the same functional, with the coupling's operator by our own code. Each isotope below has VASP's error in a for the worst test with s-like spin, and for the worst with pure p or d spin, whose a comes from polarisation alone, where there was such a test. Those errors are percentages of the all-electron HSE06 value, and a positive one lies on the side away from zero. With p or d spin, much of r²SCAN's and PBEsol's difference from HSE06 in a is this error in the core's treatment, so b and the atoms' spins compare the functionals more fairly. The field gradients weren't tested in that way. Quadrupole couplings of B, Zn, Ga, Ge and In may be somewhat off. Searching 47 defects again, with three times the random moves, found a state that was over 0.1 eV lower at 5 of their 154 stable charges (3%), all in oxides.", "definitions": "Couplings are for H = S·A·I, with the state's whole spin S, and include the sign of the isotope's magnetic moment. The isotropic part a is the contact term. The axial part b is half of the dipolar principal value of largest size, so an axial tensor has a + 2b along its axis and a − b across it. At g = 2, 28.0 MHz splits a line by 1 mT. Vzz is the electric field gradient's principal value of largest size, and η is |Vxx − Vyy|/|Vzz|. In the methods other than HSE06, b and Vzz are from the principal values whose axes lie nearest to HSE06's. An atom's spin is the net spin, in electrons, of all the space that is nearer to it than to any other atom, so a vacancy's is shared among its neighbours. The parts by angular momentum are those within its PAW sphere, which misses much of a diffuse orbital and can take in some of a neighbour's. Places are in Å from the defect's middle. They and the axes are in the Cartesian frame of the primitive cell below. A small v is a vacancy.", "notes": ["Spin lies in the d shell of Rh. Except in high-spin d⁵ and octahedral d³, the missing orbital term can change its couplings by up to a factor of three, or even their sign.", "A list of an atom's neighbours stops at twelve, so more can lie within its range of lengths."], "structure_in_HSE06": {"in_words": "One Rh lies between the sites, with 6 C at 2.16 to 2.32 Å and 6 Si at 2.16 to 2.65 Å.", "atoms_as_element_x_y_z_spin": ["Rh 0.00 0.00 0.00 0.53", "C 0.01 -1.79 1.20 0.01", "C 1.56 0.88 1.21 0.01", "Si -1.76 1.00 -0.76 0.02", "Si 1.78 0.95 -0.80 0.02", "Si 0.05 -2.02 -0.81 0.02", "C 0.01 1.76 -1.32 0.01", "C -1.53 -0.90 -1.33 0.01", "C -1.60 0.92 1.24 0.07", "C 1.61 -0.94 -1.38 0.11", "Si -0.01 1.83 1.88 0.00", "Si -1.60 -0.91 1.88 0.00"]}, "spin_on_all_atoms_by_element": {"HSE06": {"C": 0.28, "Rh": 0.53, "Si": 0.18}, "DD-PBE0": {"C": 0.3, "Rh": 0.5, "Si": 0.2}, "r²SCAN": {"C": 0.3, "Rh": 0.51, "Si": 0.2}, "PBEsol": {"C": 0.33, "Rh": 0.44, "Si": 0.23}, "PBEsol on the mesh": {"C": 0.33, "Rh": 0.43, "Si": 0.23}}, "isotopes": {"¹⁰³Rh": {"I": "1/2", "γ/2π_MHz/T": -1.348, "natural_abundance_percent": 100.0, "tests_on_radicals": {"with pure d spin": {"all_electron_a_in_HSE06_MHz": 95.3, "VASP's_error_percent": {"HSE06": 2, "r²SCAN": 7, "PBEsol": 1}}}}, "¹³C": {"I": "1/2", "γ/2π_MHz/T": 10.708, "natural_abundance_percent": 1.07, "tests_on_radicals": {"with s-like spin": {"all_electron_a_in_HSE06_MHz": 288, "VASP's_error_percent": {"HSE06": 1, "r²SCAN": 9, "PBEsol": 5}}, "with pure p spin": {"all_electron_a_in_HSE06_MHz": 83.2, "VASP's_error_percent": {"HSE06": 5, "r²SCAN": 40, "PBEsol": 19}}, "VASP's_error_in_b_in_HSE06_percent": 3}}, "²⁹Si": {"I": "1/2", "γ/2π_MHz/T": -8.465, "natural_abundance_percent": 4.6832, "tests_on_radicals": {"with s-like spin": {"all_electron_a_in_HSE06_MHz": -416, "VASP's_error_percent": {"HSE06": 1, "r²SCAN": -5, "PBEsol": 2}}, "with pure p spin": {"all_electron_a_in_HSE06_MHz": -145, "VASP's_error_percent": {"HSE06": 3, "r²SCAN": -15, "PBEsol": 8}}, "VASP's_error_in_b_in_HSE06_percent": -1}}}, "about_the_shells": "No symmetry was imposed on the runs. The approximate point group has those of the crystal's operations that keep the nearby atoms within 0.07 Å (0.2 Å in a flexible network, if its bonds match), and the main spins and their couplings within 15%, in HSE06 or on a mesh if one was run. Spins and tensors are averaged over it, since the supercell and its k-point often have less symmetry than the defect. Where they split like nuclei by more than that, the group found is too low. A shell is the nuclei of one element that lie about as far from the defect's middle and whose principal values match within about 5% of the largest, by symmetry or by chance. Its values are their mean, and its place, neighbours and axis are those of one of them. Only the defect's own atoms, those with the most spin and the most strongly coupled are given, and none that lies nearly as close to the defect's image in the next cell. The values are for one frozen structure, whose spin can be gathered on fewer atoms than ESR finds. A real centre that hops or tunnels between like distortions shows their average, and one on another of the host's sites may differ.", "approximate_point_group": "Cs", "shells": [{"nucleus": "¹⁰³Rh", "count": 1, "role": "the defect's own and the one with the most spin in HSE06", "place_Å": "0.00 0.00 0.00", "neighbours": "6 C at 2.16 to 2.32 Å and 5 Si at 2.16 to 2.63 Å", "spin_on_each_atom": {"HSE06": 0.529, "DD-PBE0": 0.501, "r²SCAN": 0.505, "PBEsol": 0.437, "PBEsol on the mesh": 0.435}, "spin_in_its_sphere_in_HSE06": {"s": 0.001, "p": -0.003, "d": 0.534}, "isotropic_a_MHz": {"HSE06": 40.7, "DD-PBE0": 34.9, "r²SCAN": 48.5, "PBEsol": 19.7, "PBEsol on the mesh": 19.1}, "core's_part_of_a_in_HSE06_MHz": 11.9, "axial_b_MHz": {"HSE06": -18.5, "DD-PBE0": -17.8, "r²SCAN": -16.4, "PBEsol": -16.1, "PBEsol on the mesh": -16.0}, "principal_values_in_HSE06_MHz": [59.5, 59.0, 3.7], "axis_of_b_in_HSE06": "0.70 -0.41 -0.58"}, {"nucleus": "¹³C", "count": 1, "place_Å": "1.61 -0.94 -1.38", "from_the_nearest_atom_with_the_most_spin_Å": 2.32, "neighbours": "4 Si at 1.88 to 1.99 Å and 1 Rh at 2.32 Å", "spin_on_each_atom": {"HSE06": 0.113, "DD-PBE0": 0.113, "r²SCAN": 0.115, "PBEsol": 0.11, "PBEsol on the mesh": 0.109}, "spin_in_its_sphere_in_HSE06": {"s": 0.01, "p": 0.058}, "isotropic_a_MHz": {"HSE06": 61.6, "DD-PBE0": 56.5, "r²SCAN": 66.4, "PBEsol": 46.4, "PBEsol on the mesh": 42.1}, "core's_part_of_a_in_HSE06_MHz": -11.0, "axial_b_MHz": {"HSE06": 11.0, "DD-PBE0": 10.9, "r²SCAN": 11.3, "PBEsol": 10.3, "PBEsol on the mesh": 10.2}, "principal_values_in_HSE06_MHz": [83.6, 51.1, 50.0], "axis_of_b_in_HSE06": "0.72 -0.42 -0.55"}, {"nucleus": "²⁹Si", "count": 1, "place_Å": "-3.12 1.80 1.84", "from_the_nearest_atom_with_the_most_spin_Å": 4.05, "neighbours": "4 C at 1.86 to 1.88 Å", "spin_on_each_atom": {"HSE06": 0.036, "DD-PBE0": 0.036, "r²SCAN": 0.038, "PBEsol": 0.036, "PBEsol on the mesh": 0.035}, "spin_in_its_sphere_in_HSE06": {"s": 0.007, "p": 0.022, "d": 0.002}, "isotropic_a_MHz": {"HSE06": -56.8, "DD-PBE0": -55.5, "r²SCAN": -62.1, "PBEsol": -51.2, "PBEsol on the mesh": -53.9}, "axial_b_MHz": {"HSE06": -7.74, "DD-PBE0": -7.79, "r²SCAN": -8.03, "PBEsol": -7.65, "PBEsol on the mesh": -7.25}, "principal_values_in_HSE06_MHz": [-72.2, -49.1, -48.9], "axis_of_b_in_HSE06": "0.85 -0.49 -0.21"}, {"nucleus": "¹³C", "count": 1, "place_Å": "-1.60 0.92 1.24", "from_the_nearest_atom_with_the_most_spin_Å": 2.22, "neighbours": "4 Si at 1.86 to 2.01 Å and 1 Rh at 2.22 Å", "spin_on_each_atom": {"HSE06": 0.069, "DD-PBE0": 0.07, "r²SCAN": 0.07, "PBEsol": 0.072, "PBEsol on the mesh": 0.07}, "spin_in_its_sphere_in_HSE06": {"s": 0.007, "p": 0.032}, "isotropic_a_MHz": {"HSE06": 46.6, "DD-PBE0": 43.5, "r²SCAN": 49.3, "PBEsol": 37.8, "PBEsol on the mesh": 37.9}, "core's_part_of_a_in_HSE06_MHz": -5.75, "axial_b_MHz": {"HSE06": 6.76, "DD-PBE0": 6.82, "r²SCAN": 6.93, "PBEsol": 6.75, "PBEsol on the mesh": 6.59}, "principal_values_in_HSE06_MHz": [60.1, 40.0, 39.7], "axis_of_b_in_HSE06": "0.75 -0.43 -0.51"}, {"nucleus": "²⁹Si", "count": 1, "place_Å": "1.57 -0.91 -3.27", "from_the_nearest_atom_with_the_most_spin_Å": 3.74, "neighbours": "4 C at 1.87 to 1.89 Å", "spin_on_each_atom": {"HSE06": 0.017, "DD-PBE0": 0.017, "r²SCAN": 0.017, "PBEsol": 0.018, "PBEsol on the mesh": 0.018}, "spin_in_its_sphere_in_HSE06": {"s": 0.002, "p": 0.004, "d": 0.004}, "isotropic_a_MHz": {"DD-PBE0": -20.1, "r²SCAN": -20.3, "PBEsol": -22.3, "PBEsol on the mesh": -17.5}, "axial_b_MHz": {"HSE06": -2.09, "DD-PBE0": -2.06, "r²SCAN": -2.18, "PBEsol": -1.83, "PBEsol on the mesh": -1.83}, "principal_values_in_HSE06_MHz": [-23.4, -17.2, -17.0], "axis_of_b_in_HSE06": "0.34 -0.20 0.92"}, {"nucleus": "²⁹Si", "count": 1, "place_Å": "1.62 -0.94 1.88", "from_the_nearest_atom_with_the_most_spin_Å": 2.65, "neighbours": "4 C at 1.85 to 1.94 Å", "spin_on_each_atom": {"HSE06": 0.006, "DD-PBE0": 0.006, "r²SCAN": 0.006, "PBEsol": 0.007, "PBEsol on the mesh": 0.007}, "spin_in_its_sphere_in_HSE06": {"s": 0.002, "p": 0.003}, "isotropic_a_MHz": {"HSE06": -18.9, "DD-PBE0": -19.6, "r²SCAN": -19.8, "PBEsol": -21.6, "PBEsol on the mesh": -23.2}, "axial_b_MHz": {"HSE06": -1.58, "DD-PBE0": -1.58, "r²SCAN": -1.58, "PBEsol": -1.6, "PBEsol on the mesh": -1.57}, "principal_values_in_HSE06_MHz": [-22.1, -17.5, -17.2], "axis_of_b_in_HSE06": "0.71 -0.41 0.58"}, {"nucleus": "²⁹Si", "count": 2, "place_Å": "3.12 1.78 1.81", "from_the_nearest_atom_with_the_most_spin_Å": 4.02, "neighbours": "4 C at 1.87 to 1.90 Å", "spin_on_each_atom": {"HSE06": 0.006, "DD-PBE0": 0.007, "r²SCAN": 0.007, "PBEsol": 0.007, "PBEsol on the mesh": 0.007}, "spin_in_its_sphere_in_HSE06": {"s": 0.002, "p": 0.004}, "isotropic_a_MHz": {"HSE06": -11.5, "DD-PBE0": -11.4, "r²SCAN": -13.2, "PBEsol": -10.9, "PBEsol on the mesh": -11.7}, "axial_b_MHz": {"HSE06": -1.49, "DD-PBE0": -1.52, "r²SCAN": -1.53, "PBEsol": -1.53, "PBEsol on the mesh": -1.54}, "principal_values_in_HSE06_MHz": [-14.5, -10.1, -10.0], "axis_of_b_in_HSE06": "0.86 0.46 0.24"}, {"nucleus": "¹³C", "count": 2, "place_Å": "0.01 1.76 -1.32", "from_the_nearest_atom_with_the_most_spin_Å": 2.2, "neighbours": "4 Si at 1.91 to 2.01 Å and 1 Rh at 2.20 Å", "spin_on_each_atom": {"HSE06": 0.013, "DD-PBE0": 0.014, "r²SCAN": 0.012, "PBEsol": 0.016, "PBEsol on the mesh": 0.017}, "spin_in_its_sphere_in_HSE06": {"s": 0.002, "p": 0.004}, "isotropic_a_MHz": {"HSE06": 9.17, "DD-PBE0": 8.51, "r²SCAN": 9.79, "PBEsol": 6.88, "PBEsol on the mesh": 7.46}, "core's_part_of_a_in_HSE06_MHz": -0.83, "axial_b_MHz": {"HSE06": 2.07, "DD-PBE0": 2.1, "r²SCAN": 2.01, "PBEsol": 2.09, "PBEsol on the mesh": 2.09}, "principal_values_in_HSE06_MHz": [13.3, 7.15, 7.06], "axis_of_b_in_HSE06": "0.04 0.80 -0.59"}], "agreement_between_methods": {"about": "Each is against HSE06. The overlap is 1 − Σ|s − s′|/Σ(|s| + |s′|) over all atoms, and is 1 where their spins are the same. The counts and the mean are over the shells above that have a principal value of 5 MHz or more in HSE06, and the mean is of the changes' sizes, in the principal value whose axis lies nearest to that of HSE06's largest.", "DD-PBE0": {"overlap_of_the_atoms'_spins": 0.97, "shells_with_the_same_sign_of_a": "8 of 8", "same_strongest_shell": true, "mean_change_in_the_largest_principal_value_percent": 4}, "r²SCAN": {"overlap_of_the_atoms'_spins": 0.97, "shells_with_the_same_sign_of_a": "8 of 8", "same_strongest_shell": true, "mean_change_in_the_largest_principal_value_percent": 7}, "PBEsol": {"overlap_of_the_atoms'_spins": 0.91, "shells_with_the_same_sign_of_a": "8 of 8", "same_strongest_shell": true, "mean_change_in_the_largest_principal_value_percent": 16}}, "host_crystal": {"space_group": "P6_3mc", "primitive_cell_Å": ["3.0779 0.0000 0.0000", "-1.5390 2.6655 0.0000", "0.0000 0.0000 10.0772"], "supercell_matrix": [[0, 4, 0], [2, -1, -1], [-5, -2, 0]], "nearest_image_Å": 12.3}, "run_times": ["a rough start in PBEsol or PBEsol+U, an HSE06 relaxation, and the couplings in HSE06 and then in the three other methods, and in PBEsol on a mesh, in VASP (161 atoms): 4,461 s on 16 vCPUs (AMD EPYC)."]}